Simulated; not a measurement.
{"formula": "PtSbSe", "space_group": "P2_13", "property": "Bader charges", "method": {"name": "r²SCAN, with Bader's analysis of the density", "program": "our DFT code", "known_error": "In our tests on over 100 crystals, our DFT code's and VASP's mean charges of an element differed by 0.01 e in the median, and by about 0.3 e at most, in perchlorates, where our DFT code's match a calculation with all the electrons."}, "notes": ["A Bader charge is not an oxidation state: in a salt it's usually smaller, and in an alloy it also counts how the atoms share the space.", "Our own script averages the atoms' charges, and gives any maximum of the density on a bond between two like atoms of a non-metal or metalloid to those atoms.", "Electrons between the atoms, as in an electride, count as an atom's unless the density has a maximum there.", "The values leave out spin–orbit coupling."], "structure": {"cell": {"a": 6.39}, "sites": [["Pt", "4a", 0.0002, 0.0002, 0.0002], ["Sb", "4a", 0.6234, 0.6234, 0.6234], ["Se", "4a", 0.3815, 0.3815, 0.3815]], "relaxed_in": "r²SCAN", "starting_structure": "a calculated one from the Materials Project"}, "values": {"mean_charges_e": {"Pt": -0.45, "Sb": 0.84, "Se": -0.39}, "mean_basin_volumes_Å3": {"Pt": 21.4, "Sb": 21.3, "Se": 22.6}}, "ground_state": {"method": "r²SCAN", "program": "our DFT code", "energy_above_hull_meV_per_atom": 22, "magnetic_order": "none"}, "run_times": {"this_property": ["Our DFT code, r²SCAN single point with Bader charges (12 atoms, 432 k-points): 33 s on 4 vCPUs (AMD EPYC)."]}}